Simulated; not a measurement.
{"formula": "TlMg4Mn6O15", "space_group": "R32", "property": "magnetic ground state among collinear orders", "method": {"name": "r²SCAN+U (U = 1.7 eV on Mn)", "program": "dft", "known_error": "On oxides and halides with a U in our tests, it told rightly whether a magnet has a net moment or is an antiferromagnet in 158 of 184, missed measured ordered moments by 0.3 μB on average, and gave an order to 10 of 11 that really have none. Its competing phases and elements may have used any of our builds. Put on one zero, their energies agreed within 0.13 meV per atom in nine of ten, but about one magnetic run in fifty ended in another state."}, "notes": ["The moments are spins alone, and a site's is that within a sphere whose radius is about 0.4 of its atom's shortest bond.", "A label such as Mn1 counts that element's sites, in the structure's order.", "The values with spin–orbit coupling rest on a further run, with no atom moved and the spins started along c. All the others leave it out.", "In our tests on oxides, the gap in r²SCAN with a U missed measured ones by 0.5 eV on average, and was about as often too wide as too narrow."], "caution": "Some of these results are doubtful; see the notes after them.", "structure": {"cell": {"a": 11.757, "c": 7.166}, "sites": [["Tl", "3a", 0, 0, 0], ["Mg", "3b", 0, 0, 0.5], ["Mg", "9e", 0.5013, 0, 0.5], ["Mn", "9e", 0.2526, 0, 0.5], ["Mn", "9e", 0.751, 0, 0.5], ["O", "9d", 0.2669, 0, 0], ["O", "9d", 0.4826, 0, 0], ["O", "9d", 0.7292, 0, 0], ["O", "18f", 0.0883, 0.1808, 0.6393]], "relaxed_in": "r²SCAN+U (U = 1.7 eV on Mn)", "starting_structure": "a guess, made by putting other elements into another crystal's structure, and relaxing or resizing it with learned potentials"}, "values": {"magnetic_order": "ferromagnetic", "kind_of_order_is_decided_in_this_method": true, "net_moment_μB_per_formula_unit": 21.0, "magnetisation_T": 0.86, "site_moments_μB": {"Mn1": 2.78, "Mn2": 3.29, "O2": 0.05}, "with_spin_orbit": {"sizes_of_spin_moments_μB": {"Mn": {"from": 2.78, "to": 3.28}}, "net_spin_moment_μB_per_formula_unit": 21.0}, "without_it_on_the_same_k_points": {"sizes_of_spin_moments_μB": {"Mn": {"from": 2.78, "to": 3.28}}, "net_spin_moment_μB_per_formula_unit": 21.0}, "list_of_orders": [{"order": "parallel spins", "energy_meV_per_magnetic_atom": 0}, {"order": "spins opposed in none of the Mn1–Mn1 pairs at 2.90 Å, 1/3 of the Mn1–Mn2 pairs at 2.95 Å, 1/3 at 4.15 Å and 1/3 at 5.06 Å", "energy_meV_per_magnetic_atom": 28}, {"order": "spins opposed in 2/3 of the Mn1–Mn1 pairs at 2.90 Å, 1/3 of the Mn1–Mn2 pairs at 2.95 Å, 1/3 at 4.15 Å and all at 5.06 Å", "energy_meV_per_magnetic_atom": 29}, {"order": "spins opposed in all of the Mn1–Mn1 pairs at 2.90 Å, none of the Mn1–Mn2 pairs at 2.95 Å, all at 4.15 Å and all at 5.06 Å", "energy_meV_per_magnetic_atom": 89}]}, "ground_state": {"method": "r²SCAN+U", "program": "dft", "energy_above_hull_meV_per_atom": 0}, "notes_on_the_results": {"notes": ["By their coarse meshes of k-points, the list's energies can be several meV off.", "The pairs that O bridges at over 140° are Mn–O–Mn at 4.15 Å (173°).", "This is the lowest state found from 11 collinear starts. The list's distances and energies, per Mn, are from rougher runs with fewer k-points, on the structure relaxed from parallel spins. With the two compared states relaxed and with the full k-points, the best other state lies 26 meV per Mn higher. The list leaves out further states, from +34 up.", "The electrons with a U may settle in several states, and this is the lowest that a search found in this cell."]}}